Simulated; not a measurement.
{"formula": "Ti2In2N", "space_group": "R-3m", "property": "relaxed structure and formation energy", "method": {"name": "r²SCAN", "program": "dft", "known_error": "On compounds other than oxides and halides in our tests, it missed measured formation enthalpies by 0.06 eV per atom and volumes by 1.6% on average. Its competing phases and elements may have used any of our builds. Put on one zero, their energies agreed within 0.13 meV per atom in nine of ten, but about one magnetic run in fifty ended in another state."}, "notes": ["A learned potential took the relaxation's first steps, and DFT finished it. No distortion of lower symmetry was looked for, except any that an order of spins or orbitals brings, so the crystal may be unstable against one.", "The hull is built from a list of measured and predicted phases of these elements, in the same method. Most of those were relaxed by a learned potential and then loosely by DFT, which in a few left the potential's cell as it was.", "In our tests the cohesive energies of 22 transition metals missed by 0.4 eV per atom on average, and a compound carries its elements' errors in proportion.", "The states at the Fermi level are averaged over about 0.1 eV.", "The formation energy is relative to ω-Ti (lower in r²SCAN than its usual form), tetragonal In and N₂ molecules.", "Our list of phases has no other structure of this formula, so none was compared."], "values": {"formation_energy_eV_per_atom": -0.933, "energy_above_hull_meV_per_atom": 35, "cohesive_energy_eV_per_atom": 4.72, "band_gap_eV": 0.0, "states_at_fermi_level_per_eV_per_atom": 0.56, "unenhanced_sommerfeld_coefficient_mJ_per_K2_per_mol_of_atoms": 1.33, "density_g_per_cm3": 6.84, "volume_Å3_per_atom": 16.48, "magnetic_order": "none", "dimensions_of_bonding": 3, "is_polar": false, "nearest_neighbours_Å": {"Ti–N": 2.11, "In–In": 2.81}, "neighbours": {"Ti": "3 N at 2.11 Å, 9 Ti (3 at 2.80 and 6 at 3.14 Å) and 3 In at 2.96 Å", "In": "7 In (1 at 2.81 and 6 at 3.14 Å) and 3 Ti at 2.96 Å", "N": "6 Ti at 2.11 Å [NTi₆ octahedron, angles 83 to 97°]"}, "lowest_mixture_of_other_formulas": [{"formula": "Ti2InN", "space_group": "P6_3/mmc", "share_of_atoms": 0.8, "formation_energy_eV_per_atom": -1.21, "structure_is_from": "the Materials Project"}, {"formula": "In", "share_of_atoms": 0.2}], "energy_above_that_mixture_meV_per_atom": 35}, "structure": {"cell": {"a": 3.143, "c": 28.895}, "sites": [["Ti", "6c", 0, 0, 0.2964], ["In", "6c", 0, 0, 0.4513], ["N", "3a", 0, 0, 0]], "relaxed_in": "r²SCAN", "before_relaxation": {"source": "a calculated one from the Alexandria database", "space_group": "R-3m", "cell": {"a": 3.158, "c": 29.245}, "sites": [["Ti", "6c", 0, 0, 0.2968], ["In", "6c", 0, 0, 0.451], ["N", "3a", 0, 0, 0]]}}, "notes_on_the_results": {"notes": ["Through its 3 N, Ti shares edges with 3 Ti, and corners with 9 Ti (Ti–N–Ti 97 to 180°). That count leaves out In.", "No lower state came from starting with parallel or opposed spins."]}, "run_times": {"relaxation_and_ground_state": ["The learned potential PET-MAD, first guess at the structure, which DFT may not use (5 atoms): 11 s on 4 vCPUs (AMD EPYC).", "r²SCAN single point, 9 runs: from 5 s (5 atoms, 121 k-points, spin-polarised) to 11 s (5 atoms, 432 k-points, spin-polarised, light settings) on 4 vCPUs, summing to 64 s.", "r²SCAN single point, 2 runs (10 atoms, spin-polarised, light settings): 4 s (256 k-points) and 5 s (216 k-points) on 16 vCPUs (AMD EPYC).", "r²SCAN relaxation (5 atoms, 432 k-points, 9 steps): 25 s on 4 vCPUs (Intel Xeon Platinum 8259CL).", "r²SCAN single point with band energies (5 atoms, 675 k-points, bands at 276 k-points): 12 s on 4 vCPUs (Intel Xeon 6975P-C).", "Together these used 9.9 vCPU-minutes."]}}